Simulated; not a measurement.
{"formula": "LiMgBeH5", "space_group": "C2/c", "property": "band gap", "method": {"name": "HSE06, without phonons or spin–orbit coupling, but for the values that name the coupling", "program": "dft", "known_error": "In our tests on crystals other than halides to which it gave 4 to 6 eV, HSE06 missed 14 measured band gaps by 0.4 eV on average, nearly always too narrow, and 28 edges of absorption by as much, either way."}, "notes": ["HSE06's band edges were sought on its k-mesh, at points where the ground state's bands lie at or near their edges, and where its own levels pointed to a narrower gap. So a place that symmetry doesn't fix is usually taken from those bands, and is only rough.", "Coordinates of k are in the reciprocal axes of the conventional cell."], "structure": {"cell": {"a": 6.361, "b": 7.64, "c": 6.585, "beta": 114.79}, "sites": [["Li", "4e", 0, 0.3359, 0.25], ["Mg", "4a", 0, 0, 0], ["Be", "4e", 0, 0.6661, 0.25], ["H", "4e", 0, 0.1014, 0.25], ["H", "8f", 0.102, 0.2303, 0.6318], ["H", "8f", 0.1683, 0.4524, 0.9032]], "relaxed_in": "r²SCAN", "starting_structure": "a calculated one from the Alexandria database"}, "values": {"band_gap_eV": 4.92, "gap_type": "indirect", "valence_top_at": "near k = (0.52, 0, −0.27)", "conduction_bottom_at": "Γ", "least_direct_gap_eV": 5.53, "least_direct_gap_at": "Γ", "band_gap_with_spin_orbit_eV": 4.92}, "ground_state": {"method": "r²SCAN", "program": "dft", "energy_above_hull_meV_per_atom": 16, "band_gap_eV": 4.36, "magnetic_order": "none"}, "notes_on_the_results": {"notes": ["Spin–orbit coupling doesn't change the gap in r²SCAN on this structure, and so is taken not to change HSE06's."]}, "run_times": {"this_property": ["HSE06 single point with band energies (16 atoms, 45 k-points, bands at 3 k-points): 10 s on 16 vCPUs (Intel Xeon).", "r²SCAN+SOC single point with band energies (16 atoms, 84 k-points, with a search for the band edges over many further k-points): 9 s on 16 vCPUs (Intel Xeon).", "Together these used 5.1 vCPU-minutes.", "Of these, the runs added for a study of the band edges with spin–orbit coupling (methods run: r²SCAN+SOC) used 2.4 vCPU-minutes.", "A calculation may also rest on runs that weren't added for it."]}}